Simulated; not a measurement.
{"formula": "PbBi2Nb2O9", "space_group": "Cmc2_1", "property": "orbital make-up of the electronic states", "method": {"name": "r²SCAN, with Löwdin's projections of the states", "program": "our DFT code", "known_error": "In our tests on 61 crystals, our DFT code and VASP agreed within 0.05 eV on a centre and 1 point on a share nine times in ten, but another choice of orbitals often changes a share by 10 to 60% of itself, and typically moves a centre by 0.1 eV, or by 0.3 for an early metal's d and 0.7 for a metal's p."}, "notes": ["Our DFT code projects the states on free atoms' orbitals, made orthogonal by Löwdin's method, and our own script averages over energy, so counts and shares are approximate.", "A shell's centre is the mean energy of the middle 80% of its filled states, over all its element's atoms, and its marks are the means around their 10% and 90% points. Its count includes its share of the bonds, so a formally empty shell has one too.", "What a shell has below the lowest energy that is counted, as in the 2s bands of N, O and F, is left out, so its count can be short.", "Energies are from the valence-band top, and states are counted down to −12 eV, or −17 for Pb 6s and Bi 6s. A shell may have gaps between its marks, so its centre is a mean and needn't be a level. Weight in a distant band can pull a mark far out, and the centre too.", "The shares of the highest filled and the lowest empty state are means over any states that are degenerate with them. Those within 0.3 eV can differ, since a flatter band nearby can outweigh that state.", "The rest of the states lies in shells that aren't named, such as most elements' outer s, or in no orbital, as between the atoms. Most metals' empty p shells aren't projected on, so their neighbours' counts and shares take in part of that weight.", "These states are calculated without spin–orbit coupling, which would split Bi 6p and Pb 6p."], "structure": {"cell": {"a": 24.987, "b": 5.599, "c": 5.64}, "sites": [["Pb", "4a", 0, 0.2457, 0], ["Bi", "8b", 0.2001, 0.2788, 0.062], ["Nb", "8b", 0.0848, 0.2496, 0.4782], ["O", "4a", 0, 0.2095, 0.4309], ["O", "8b", 0.071, 0.4879, 0.7079], ["O", "8b", 0.0858, 0.0204, 0.1792], ["O", "8b", 0.158, 0.3081, 0.4372], ["O", "8b", 0.2498, 0.0199, 0.2608]], "relaxed_in": "r²SCAN", "starting_structure": "a calculated one from the Materials Project"}, "values": {"filled_shells": {"Pb 6s": {"electrons_per_atom": 1.9, "centre_eV": -5.01, "lower_mark_eV": -7.3, "upper_mark_eV": -0.4}, "Pb 6p": {"electrons_per_atom": 0.8, "centre_eV": -3.34, "lower_mark_eV": -5.1, "upper_mark_eV": -1.2}, "Bi 6s": {"electrons_per_atom": 1.7, "centre_eV": -8.18, "lower_mark_eV": -9.9, "upper_mark_eV": -1.1}, "Bi 6p": {"electrons_per_atom": 1.3, "centre_eV": -3.45, "lower_mark_eV": -5.0, "upper_mark_eV": -1.2}, "Nb 4d": {"electrons_per_atom": 2.5, "centre_eV": -3.99, "lower_mark_eV": -5.7, "upper_mark_eV": -2.1}, "O 2p": {"electrons_per_atom": 4.9, "centre_eV": -2.58, "lower_mark_eV": -5.0, "upper_mark_eV": -0.9}}, "shares_within_0.3_eV_of_the_valence_band_top_percent": {"O 2p": 75, "Pb 6s": 17, "Nb 4d": 2, "Pb 6p": 1, "Bi 6s": 1, "Bi 6p": 1, "the rest": 3}, "shares_within_0.3_eV_of_the_conduction_band_bottom_percent": {"Nb 4d": 81, "O 2p": 14, "Bi 6p": 1, "Pb 6p": 1, "the rest": 3}, "shares_of_the_highest_filled_state_percent": {"O 2p": 68, "Pb 6s": 25, "Bi 6s": 1, "Nb 4d": 1, "Pb 6p": 1, "the rest": 2}, "shares_of_the_lowest_empty_state_percent": {"Nb 4d": 83, "O 2p": 14, "Bi 6p": 1, "Pb 6p": 1, "the rest": 1}}, "ground_state": {"method": "r²SCAN", "program": "our DFT code", "energy_above_hull_meV_per_atom": 0, "magnetic_order": "none"}, "notes_on_the_results": {"notes": ["The remaining notes are on the crystal's structure and ground state.", "Without spin–orbit coupling, a wide gap in r²SCAN of an oxide of Bi is typically within about 10% of the measured edge of absorption."]}, "run_times": {"this_property": ["Our DFT code, r²SCAN single point with density of states (28 atoms, 5×5×5 k-mesh, 10×10×10 k-mesh for the density of states): 2.6 min on 16 vCPUs (AMD EPYC)."]}}